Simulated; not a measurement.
{"formula": "MgSiP2", "space_group": "I-42d", "property": "point defect", "of": {"defect": "Al on Mg's site"}, "method": {"name": "HSE06 supercell at one k-point, with the atoms held where r²SCAN left them after a search in PBEsol, and corrected for its size", "program": "VASP 6.6.1, with our DFT code for the band gap and the permittivities, and pydefect 0.10.1 for the correction", "known_error": "Twenty donors' levels were 0.13 eV from measured ones on average, but the eight deeper than 0.1 eV were 0.3 off and the worst 1.2."}, "notes": ["Charges from +1 to −1 were calculated, in a supercell of 48 atoms whose images lie 10.4 Å apart. There, at one mean-value k-point, away from Γ, VASP relaxed seven defect structures with PBEsol, and then, with r²SCAN, the best at each charge that the defect held. A relaxation stops, often at its first step in the second functional, once it is predicted to gain under 4 meV more in the first or 8 meV in the second, and that gain is counted. One that runs out of steps may have up to 50 meV left. The size correction (after Kumagai and Oba) uses a static permittivity of 10.0 to 10.4 by axis.", "A DX centre isn't ruled out, since the search has missed that deep state of charge −1 in other such donors. Only the nearest neighbours are listed, so longer bonds may be left out.", "A shallow level's depth isn't the hybrid's own, since the model takes its mass and permittivity from the study in r²SCAN.", "The remaining notes are on the crystal's structure and ground state.", "The gap in r²SCAN is typically 20 to 30% too narrow, by our tests."], "values": {"host_band_gap_eV": 2.0, "stable_charges": [1, 0], "further_charges_may_be_stable": true, "transition_levels": [{"charges": "+1/0", "above_valence_band_eV": 1.95, "below_conduction_band_eV": 0.05, "kind": "shallow donor"}]}, "structure": {"cell": {"a": 5.722, "c": 10.192}, "sites": [["Mg", "4a", 0, 0, 0], ["Si", "4b", 0, 0, 0.5], ["P", "8d", 0.2927, 0.25, 0.125]], "relaxed_in": "r²SCAN", "starting_structure": "a calculated one from the Open Quantum Materials Database"}, "ground_state": {"method": "r²SCAN", "program": "our DFT code", "energy_above_hull_meV_per_atom": 0, "magnetic_order": "none"}, "notes_on_the_results": {"notes": ["VASP then ran HSE06 on two of the defect's structures and on the perfect cell, with the atoms held. Those are the states that were stable in r²SCAN or might become so, and the hybrid hasn't tested any other charge. The valence-band top is the perfect cell's highest level, moved by r²SCAN's step from its k-point to the true top, and the gap of 2.0 eV is HSE06's by our DFT code.", "As the Fermi level rises through the gap, the defect's charge goes from +1 to 0. (+1/0) is shallow: no deeper state of its electron was found, and a hydrogen-like model with a calculated band mass of 0.35 free-electron masses binds it by roughly 0.047 eV. No negative state was found to be stable in the gap.", "Counting from the valence-band top, the study from r²SCAN's energies, in the same gap, has (+1/0) shallow, about 0.047 eV from the conduction-band bottom by a hydrogen-like model.", "At a charge of +1, it has 4 P at 2.44 Å, where Mg had 4 P at 2.54 Å."]}, "run_times": {"this_property": ["Our DFT code, r²SCAN single point (8 atoms, 75 k-points): 5 s on 4 vCPUs (AMD EPYC).", "Our DFT code, HSE06 single point with band energies (8 atoms, 75 k-points, bands at 4 k-points): 31 s on 16 vCPUs (AMD EPYC).", "Our DFT code, r²SCAN single point with band energies (8 atoms, 5×5×5 k-mesh, bands at 4 k-points): 7 s on 4 vCPUs (AMD EPYC).", "Our DFT code, r²SCAN DFPT Γ-point phonons, permittivity and Born charges with their ground state (8 atoms, 5×5×5 k-mesh, 5×5×5 k-mesh for the density and further k-points of its own for the field's response): 1.8 min on 4 vCPUs (Intel Xeon).", "pydefect, finite-size charge corrections, 8 runs: 2 s each on 4 vCPUs, summing to 16 s.", "Its runs, timed or not, include those on the perfect crystal, and the semilocal search for the defect's structures."]}}